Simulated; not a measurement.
{"formula": "Pd3Cu4Au2", "space_group": "C2/m", "property": "Bader charges", "method": {"name": "r²SCAN, with Bader's analysis of the density", "program": "our DFT code", "known_error": "In our tests on over 100 crystals, our DFT code's and VASP's mean charges of an element differed by 0.01 e in the median, and by about 0.3 e at most, in perchlorates, where our DFT code's match a calculation with all the electrons."}, "notes": ["A Bader charge is not an oxidation state: in a salt it's usually smaller, and in an alloy it also counts how the atoms share the space.", "Our own script averages the atoms' charges, and gives any maximum of the density on a bond between two like atoms of a non-metal or metalloid to those atoms.", "Electrons between the atoms, as in an electride, count as an atom's unless the density has a maximum there.", "The values leave out spin–orbit coupling."], "values": {"mean_charges_e": {"Pd": -0.16, "Cu": 0.3, "Au": -0.37}, "mean_basin_volumes_Å3": {"Pd": 15.4, "Cu": 11.1, "Au": 17.7}}, "structure": {"cell": {"a": 8.241, "b": 3.927, "c": 8.028, "beta": 103.88}, "sites": [["Pd", "2a", 0, 0, 0], ["Pd", "4i", 0.3359, 0, 0.4363], ["Cu", "4i", 0.0037, 0, 0.3381], ["Cu", "4i", 0.335, 0, 0.1106], ["Au", "4i", 0.3314, 0, 0.7819]], "relaxed_in": "r²SCAN", "starting_structure": "a calculated one from the Alexandria database"}, "ground_state": {"method": "r²SCAN", "program": "our DFT code", "energy_above_hull_meV_per_atom": 12, "magnetic_order": "none"}, "run_times": {"this_property": ["Our DFT code, r²SCAN single point with Bader charges (9 atoms, 768 k-points): 22 s on 16 vCPUs (AMD EPYC)."]}}